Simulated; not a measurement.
{"formula": "SbO2", "space_group": "Pnna", "property": "phonon spectrum", "method": {"name": "harmonic phonons by finite displacements in r²SCAN", "program": "Our DFT code for the forces and phonopy 4.13 for the interpolation, with our own scripts for the force constants and sums", "known_error": "In our tests of r²SCAN, 11 of 136 crystals with a measured structure had an imaginary mode, and in 7 crystals whose lowest mode was at 20i to 73i cm⁻¹, VASP's lay within 9 cm⁻¹ of it."}, "notes": ["The force constants are from frozen waves at 8 distinct wavevectors, on a superlattice that is at least 9 Å across.", "The LO–TO splitting is from Born charges and ε∞ found by perturbation theory in our DFT code with r²SCAN.", "The zone's boundary is listed only where a wave doubles the cell.", "The dispersion's lines are in the reciprocal axes of the conventional cell, and run from Γ up to the wave that doubles the primitive cell. A point with * is interpolated, which is least sure for the lowest branches, and can make a real mode imaginary. At ζ = 0 the longitudinal modes have their shift for that direction. On a superlattice under 10 Å across, a low mode with * can be off by half or more, as one was in our test of HfVGe.", "A negative frequency is an imaginary one.", "Wavevectors q are in the reciprocal axes of the conventional cell.", "The values leave out spin–orbit coupling.", "The remaining notes are on the crystal's structure and ground state.", "The gap in r²SCAN is typically 20 to 30% too narrow, by our tests."], "caution": "Some of these results are doubtful; see the notes after them.", "structure": {"cell": {"a": 5.505, "b": 11.863, "c": 4.84}, "sites": [["Sb", "4c", 0.25, 0, 0.2117], ["Sb", "4d", 0.6162, 0.25, 0.25], ["O", "8e", 0.0803, 0.0952, 0.9197], ["O", "8e", 0.139, 0.6906, 0.0029]], "relaxed_in": "r²SCAN", "starting_structure": "a calculated one from the Materials Project"}, "values": {"has_imaginary_modes": true, "most_imaginary_frequency_cm-1": -66, "most_imaginary_at": "Γ", "highest_frequency_cm-1": 826, "optical_frequencies_at_gamma_cm-1": [-66, -32, 47, 72, 82, 82, 98, 98, 105, 134, 145, 145, 175, 181, 192, 195, 200, 202, 212, 218, 221, 242, 246, 247, 249, 263, 264, 264, 268, 276, 278, 284, 302, 314, 318, 323, 347, 358, 367, 383, 388, 392, 398, 406, 410, 431, 434, 456, 458, 466, 476, 483, 517, 586, 605, 609, 613, 622, 623, 639, 682, 702, 723, 733, 738, 753, 755, 821, 822], "frequencies_at_zone_boundary_cm-1": {"q = (0, 1/2, 0)": [-53, -53, 36, 36, 53, 53, 75, 75, 83, 83, 101, 101, 128, 128, 164, 164, 190, 190, 203, 203, 221, 221, 231, 231, 244, 244, 255, 255, 261, 261, 263, 263, 276, 276, 294, 294, 320, 320, 337, 337, 358, 358, 387, 387, 402, 402, 410, 410, 449, 449, 462, 462, 480, 480, 516, 516, 607, 607, 608, 608, 633, 633, 689, 689, 720, 720, 735, 735, 754, 754, 822, 822], "q = (0, 1/2, 1/2)": [61, 61, 82, 82, 82, 82, 113, 113, 123, 123, 129, 129, 144, 144, 149, 149, 159, 159, 196, 196, 224, 224, 232, 232, 243, 243, 251, 251, 253, 253, 266, 266, 272, 272, 308, 308, 318, 318, 344, 344, 368, 368, 384, 384, 388, 388, 425, 425, 429, 429, 446, 446, 459, 459, 474, 474, 566, 566, 638, 638, 643, 643, 679, 679, 690, 690, 691, 691, 820, 820, 822, 822], "q = (1/2, 0, 1/2)": [63, 63, 78, 78, 98, 98, 103, 103, 125, 125, 130, 130, 168, 168, 176, 176, 189, 189, 193, 193, 215, 215, 224, 224, 228, 228, 247, 247, 251, 251, 271, 271, 291, 291, 299, 299, 338, 338, 353, 353, 371, 371, 390, 390, 404, 404, 417, 417, 422, 422, 435, 435, 477, 477, 483, 483, 567, 567, 597, 597, 659, 659, 680, 680, 740, 740, 744, 744, 792, 792, 795, 795], "q = (1/2, 0, 0)": [66, 66, 83, 83, 97, 97, 130, 130, 132, 132, 136, 136, 142, 142, 179, 179, 183, 183, 201, 201, 204, 204, 222, 222, 239, 239, 249, 249, 251, 251, 271, 271, 285, 285, 302, 302, 341, 341, 350, 350, 361, 361, 388, 388, 389, 389, 404, 404, 429, 429, 432, 432, 501, 501, 509, 509, 601, 601, 604, 604, 663, 663, 667, 667, 701, 701, 711, 711, 811, 811, 819, 819], "q = (1/2, 1/2, 1/2)": [69, 69, 72, 72, 86, 86, 121, 121, 130, 130, 134, 134, 146, 146, 184, 184, 189, 189, 190, 190, 212, 212, 224, 224, 231, 231, 238, 238, 266, 266, 268, 268, 292, 292, 296, 296, 337, 337, 352, 352, 377, 377, 386, 386, 406, 406, 410, 410, 427, 427, 437, 437, 478, 478, 480, 480, 573, 573, 591, 591, 663, 663, 678, 678, 742, 742, 743, 743, 792, 792, 796, 796], "q = (0, 0, 1/2)": [69, 69, 82, 82, 89, 89, 99, 99, 114, 114, 126, 126, 139, 139, 162, 162, 175, 175, 186, 186, 224, 224, 235, 235, 240, 240, 250, 250, 250, 250, 268, 268, 274, 274, 309, 309, 318, 318, 349, 349, 365, 365, 373, 373, 406, 406, 415, 415, 428, 428, 453, 453, 454, 454, 474, 474, 565, 565, 640, 640, 642, 642, 679, 679, 687, 687, 694, 694, 816, 816, 826, 826], "q = (1/2, 1/2, 0)": [83, 83, 83, 83, 96, 96, 96, 96, 139, 139, 139, 139, 164, 164, 164, 164, 195, 195, 195, 195, 207, 207, 207, 207, 246, 246, 246, 246, 261, 261, 261, 261, 294, 294, 294, 294, 344, 344, 344, 344, 375, 375, 375, 375, 396, 396, 396, 396, 432, 432, 432, 432, 505, 505, 505, 505, 602, 602, 602, 602, 666, 666, 666, 666, 706, 706, 706, 706, 815, 815, 815, 815]}, "dispersion_cm-1": {"(ζ, 0, 0)": {"ζ = 0": [-66, -32, 0, 0, 0, 47, 72, 82, 82, 98, 105, 109, 134, 145, 145, 180, 181, 192, 195, 200, 205, 212, 218, 221, 242, 246, 247, 249, 264, 264, 268, 270, 275, 278, 284, 302, 314, 318, 347, 358, 367, 383, 388, 392, 398, 404, 406, 410, 434, 456, 458, 466, 476, 483, 512, 517, 586, 605, 609, 613, 622, 623, 639, 694, 702, 733, 738, 753, 755, 793, 821, 822], "ζ = 1/4*": [34, 46, 59, 68, 81, 84, 98, 105, 110, 114, 127, 137, 138, 140, 140, 171, 175, 187, 189, 191, 207, 216, 220, 227, 233, 243, 249, 261, 261, 263, 264, 280, 286, 292, 295, 298, 305, 312, 355, 358, 374, 377, 379, 390, 392, 403, 404, 405, 433, 442, 442, 443, 494, 494, 511, 515, 593, 598, 615, 631, 632, 634, 649, 651, 698, 720, 740, 743, 778, 804, 820, 824], "ζ = 1/2": [66, 66, 83, 83, 97, 97, 130, 130, 132, 132, 136, 136, 142, 142, 179, 179, 183, 183, 201, 201, 204, 204, 222, 222, 239, 239, 249, 249, 251, 251, 271, 271, 285, 285, 302, 302, 341, 341, 350, 350, 361, 361, 388, 388, 389, 389, 404, 404, 429, 429, 432, 432, 501, 501, 509, 509, 601, 601, 604, 604, 663, 663, 667, 667, 701, 701, 711, 711, 811, 811, 819, 819]}, "(0, ζ, 0)": {"ζ = 0": [-62, -32, 0, 0, 0, 47, 72, 82, 84, 98, 98, 105, 134, 145, 145, 175, 192, 195, 200, 202, 212, 212, 218, 242, 246, 247, 249, 255, 263, 264, 264, 268, 275, 278, 288, 302, 314, 318, 323, 355, 358, 367, 383, 388, 392, 398, 406, 431, 434, 456, 458, 466, 476, 483, 514, 517, 605, 607, 609, 613, 623, 639, 682, 702, 711, 723, 733, 738, 753, 755, 821, 822], "ζ = 1/4*": [-60, -43, 19, 32, 42, 45, 71, 72, 85, 92, 96, 117, 126, 133, 150, 181, 184, 193, 197, 210, 215, 218, 219, 242, 244, 245, 249, 257, 263, 263, 264, 264, 276, 277, 289, 300, 317, 319, 328, 349, 357, 364, 385, 388, 398, 399, 405, 422, 442, 454, 459, 465, 477, 482, 515, 517, 606, 607, 609, 610, 627, 637, 684, 696, 715, 722, 733, 737, 754, 755, 821, 822], "ζ = 1/2": [-53, -53, 36, 36, 53, 53, 75, 75, 83, 83, 101, 101, 128, 128, 164, 164, 190, 190, 203, 203, 221, 221, 231, 231, 244, 244, 255, 255, 261, 261, 263, 263, 276, 276, 294, 294, 320, 320, 337, 337, 358, 358, 387, 387, 402, 402, 410, 410, 449, 449, 462, 462, 480, 480, 516, 516, 607, 607, 608, 608, 633, 633, 689, 689, 720, 720, 735, 735, 754, 754, 822, 822]}, "(0, 0, ζ)": {"ζ = 0": [-66, -32, 0, 0, 0, 47, 72, 82, 82, 98, 98, 105, 137, 145, 145, 175, 181, 192, 195, 200, 202, 213, 218, 221, 242, 246, 249, 263, 264, 264, 268, 275, 278, 284, 294, 302, 315, 318, 323, 347, 367, 383, 388, 392, 398, 406, 408, 410, 431, 434, 456, 458, 466, 476, 484, 517, 586, 605, 609, 613, 622, 639, 682, 688, 702, 723, 733, 738, 755, 811, 821, 822], "ζ = 1/4*": [34, 44, 48, 71, 75, 76, 81, 89, 96, 103, 108, 115, 129, 142, 158, 172, 177, 185, 186, 192, 215, 221, 224, 225, 237, 251, 253, 258, 258, 264, 266, 266, 281, 281, 286, 303, 320, 320, 335, 342, 370, 377, 381, 386, 395, 406, 411, 413, 423, 442, 456, 458, 459, 470, 479, 480, 574, 601, 608, 614, 648, 656, 662, 668, 701, 709, 714, 716, 794, 820, 821, 824], "ζ = 1/2": [69, 69, 82, 82, 89, 89, 99, 99, 114, 114, 126, 126, 139, 139, 162, 162, 175, 175, 186, 186, 224, 224, 235, 235, 240, 240, 250, 250, 250, 250, 268, 268, 274, 274, 309, 309, 318, 318, 349, 349, 365, 365, 373, 373, 406, 406, 415, 415, 428, 428, 453, 453, 454, 454, 474, 474, 565, 565, 640, 640, 642, 642, 679, 679, 687, 687, 694, 694, 816, 816, 826, 826]}}, "density_of_states": {"bin_width_cm-1": 50, "percent_of_modes": [1, 9, 9, 9, 10, 11, 5, 9, 8, 6, 1, 3, 4, 5, 4, 2, 4], "percent_imaginary": 0.2}, "mean_frequency_cm-1": null, "zero_point_energy_meV_per_atom": null, "vibrational_entropy_J_per_K_mol_atoms": null, "isochoric_heat_capacity_J_per_K_mol_atoms": null}, "ground_state": {"method": "r²SCAN", "program": "our DFT code", "energy_above_hull_meV_per_atom": 5, "magnetic_order": "none"}, "notes_on_the_results": {"notes": ["There are imaginary modes at 2 of the 8 wavevectors that were calculated. The lowest calculated mode is 66i cm⁻¹ at Γ. It has 84% of its kinetic energy on O and 16% on Sb. O moves furthest. So the crystal would distort at 0 K, unless zero-point motion prevents it. Heat can make such a structure stable, which harmonic phonons can't show.", "The optical frequencies at Γ are without the shift of the longitudinal modes, which takes none above the highest.", "The sums over the modes don't count as values, since they need every mode to be real. With every imaginary mode, which is 0.2% of all, taken as a real one of the same size, the sums over the zone give a mean frequency of 359 cm⁻¹, a zero-point energy of 66.8 meV per atom, and at 298 K an entropy of 20.1 and a heat capacity of 19.0 J/(K·mol of atoms). The lowest gap in the spectrum runs from 518 to 563 cm⁻¹.", "The remaining notes are on the crystal's structure and ground state.", "The crystal lies 5 meV per atom above another structure of this formula, a measured one (COD 9005378) in space group C2/c."]}, "run_times": {"this_property": ["Our DFT code, r²SCAN single point (24 atoms, 64 k-points): 22 s on 4 vCPUs (AMD EPYC).", "Our DFT code, r²SCAN single point, 85 runs: from 12 s (24 atoms, 64 k-points) to 77 s (48 atoms, 32 k-points) on 16 vCPUs, summing to 33 min.", "Our DFT code, r²SCAN DFPT permittivity and Born charges with their ground state (24 atoms, 48 k-points, further k-points of its own for the field's response): 27 s on 16 vCPUs (AMD EPYC).", "phonopy, phonon spectrum and thermal properties from given force constants (24 atoms): 5 s on 4 vCPUs (AMD EPYC).", "phonopy, phonon density of states from given force constants (24 atoms): 2 s on 4 vCPUs (AMD EPYC).", "phonopy, phonon dispersion from given force constants (24 atoms): 2 s on 4 vCPUs (AMD EPYC).", "Together these used 9.1 vCPU-hours."]}}